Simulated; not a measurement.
{"formula": "RuSi", "space_group": "P2_13", "property": "a dopant's or impurity's charge states, levels and formation energy", "of": {"defect": "interstitial Zn"}, "series": ["Guests between the atoms in RuSi (P2_13)", "Zn between the atoms in different crystals"], "results": {"r²SCAN": {"method": {"name": "r²SCAN supercell at one k-point, searched from several starting structures in PBEsol, corrected for its size, and set against HSE06's band edges, with the energies of the states that are stable or nearly so from a larger supercell of 160 atoms at four k-points", "program": "VASP 6.6.1 for the supercells and the alignment of the band edges, and our DFT code for the host's permittivities, gap in HSE06 and competing phases, with our own scripts for the search, the relaxations and the size correction", "known_error": "As it's run here, against 10 measured levels of interstitials (all in Si or Ge), this method was 0.08 eV off on average, or 7% of the gap (18% at worst), where guessing mid-gap is 27% off. Any that it didn't find in the gap (2) count as at its edge. That passed our mark. For impurities of all sorts it missed our pass mark in Ge, since it lacked over a fifth of the levels and it often mistook the change from one guest to another: 29 levels were 24% of the gap off on average, and mostly too high. The tests of the method as it's run here weren't blind: the calculation, and our rules for which values count, were refined after results on those cases had been seen, though nothing was fitted to them. Formation energies were checked only for 8 interstitial 3d metals in Si, and were 0.43 eV (16%) from measured ones on average, and mostly too low.", "formation_energies": "They are VASP's, all lowered by 0.16 eV, which is our DFT code's difference from it on single points at a charge of +2, each with its own elements. That is because VASP's PAW files here are lighter."}, "values": {"host_band_gap_in_HSE06_eV": 0.74, "stable_charges": [2, 1, 0], "further_charges_may_be_stable": true, "transition_levels": [{"charges": "+2/+1", "above_valence_band_eV": 0.42, "below_conduction_band_eV": 0.33}, {"charges": "+1/0", "above_valence_band_eV": null, "below_conduction_band_eV": null}], "formation_energy_with_fermi_level_at_valence_band_top_eV": {"+2": 3.71, "+1": 4.13, "0": null}, "formation_energy_with_fermi_level_in_mid_gap_eV": 4.46, "growth_for_these_energies": {"favours_the_defect": "most", "chemical_potentials_from_elements_at_0_K_eV": {"Zn": -0.05}, "in_equilibrium_with": ["solid RuZn₆ from OQMD", "solid Ru₂Si₃ from the Materials Project"]}, "unpaired_electrons": {"+2": 0, "+1": 1}, "capture_of_a_carrier": {"check_of_the_relaxation_energy": {"method": "r²SCAN in VASP, on its own structures, corrected for each cell's size", "in_the_first_supercell_at_one_k_point_eV": 0.06, "in_160_atoms_with_four_k_points_eV": 0.04, "doubt": "With the atoms held in the first supercell, that method's carrier may be mixed with its band, so that value isn't settled."}, "charge_before": 1, "captures": "hole", "zero_phonon_line_eV": 0.42, "relaxation_energy_eV": null, "mean_phonon_energy_meV": null, "huang_rhys_factor": null, "classical_barrier_to_nonradiative_capture_eV": null, "emission_peak_if_radiative_eV": null, "emission_width_at_300_K_eV": null}}, "bader_charges": {"method": "Bader's partition of r²SCAN's density in our DFT code, on VASP's structures and spins, in units of e. They are usually much smaller than formal charges.", "by_the_cell's_charge": {"+2": {"guest": -0.39, "nearest_neighbours": [{"element": "Ru", "count": 4, "mean_charge": -0.76, "in_the_perfect_crystal": -0.77}, {"element": "Si", "count": 3, "mean_charge": 0.93, "in_the_perfect_crystal": 0.77}]}, "+1": {"guest": -0.35, "nearest_neighbours": [{"element": "Ru", "count": 4, "mean_charge": -0.78, "in_the_perfect_crystal": -0.77}, {"element": "Si", "count": 3, "mean_charge": 0.89, "in_the_perfect_crystal": 0.77}]}}}, "second_code": {"method": "Our DFT code repeated the stable states in r²SCAN as single points on VASP's structures and spins, with its own PAW files and its own energies of the elements. It then searched each for a lower electronic state, with the spin free and the atoms held. The structures, the band edges, any change in a larger supercell and any hydrogen-like estimate are taken from the first calculation, so those aren't checked.", "levels_above_valence_band": {"(+2/+1)": {"VASP_eV": 0.42, "dft_eV": 0.42, "difference_as_percent_of_the_gap": 0.3}}, "formation_energy_from_the_elements_in_mid_gap": {"VASP_eV": 4.57, "dft_eV": 4.41, "difference_as_percent": -3.5}, "search_by_charge": {"+2": "It found no state more than 0.05 eV lower.", "+1": "It found no state more than 0.05 eV lower."}}}, "HSE06": {"method": {"name": "HSE06 supercell at one k-point, with the atoms relaxed from where r²SCAN left them after a search in PBEsol, and corrected for its size, with r²SCAN's changes of energy in a larger supercell of 160 atoms at four k-points", "program": "Our DFT code, after the semilocal runs in VASP 6.6.1, with our own scripts for the search, the relaxations and the size correction", "known_error": "As it's run here, against 9 measured levels of interstitials (all in Si or Ge), this method was 0.13 eV off on average, or 12% of the gap (28% at worst), where guessing mid-gap is 26% off. Any that it didn't find in the gap (2) count as at its edge. That missed our pass mark, since it lacked over a fifth of the levels. It gave no value for 1 more. For impurities of all sorts it missed our pass mark in Ge, since it lacked over a fifth of the levels and it often mistook the change from one guest to another: 30 levels were 24% of the gap off on average, and mostly too high. The tests of the method as it's run here weren't blind: the calculation, and our rules for which values count, were refined after results on those cases had been seen, though nothing was fitted to them."}, "values": {"host_band_gap_eV": 0.74, "stable_charges": [2, 1, 0], "further_charges_may_be_stable": true, "transition_levels": [{"charges": "+2/+1", "above_valence_band_eV": 0.37, "below_conduction_band_eV": 0.37}, {"charges": "+1/0", "above_valence_band_eV": 0.44, "below_conduction_band_eV": 0.3, "doubt": "One of its states may have a widely spread carrier, so it is less sure"}]}}, "DD-RSH-CAM": {"method": {"name": "DD-RSH-CAM supercell at one k-point, with the atoms relaxed from where r²SCAN left them after a search in PBEsol, and corrected for its size, with r²SCAN's changes of energy in a larger supercell of 160 atoms at four k-points", "program": "Our DFT code, after the semilocal runs in VASP 6.6.1, with our own scripts for the search, the relaxations and the size correction", "known_error": "As it's run here, against 9 measured levels of interstitials (all in Si or Ge), this method was 0.23 eV off on average, or 20% of the gap (54% at worst), and mostly too high, where guessing mid-gap is 26% off. Any that it didn't find in the gap (2) count as at its edge. That missed our pass mark, since it lacked over a fifth of the levels. It gave no value for 1 more. For impurities of all sorts it missed our pass mark in Ge, since it lacked over a fifth of the levels and it often mistook the change from one guest to another: 30 levels were 23% of the gap off on average, and mostly too high. The tests of the method as it's run here weren't blind: the calculation, and our rules for which values count, were refined after results on those cases had been seen, though nothing was fitted to them."}, "values": {"host_band_gap_eV": 0.47, "stable_charges": [2, 1, 0], "further_charges_may_be_stable": true, "transition_levels": [{"charges": "+2/+1", "above_valence_band_eV": 0.18, "below_conduction_band_eV": 0.29}, {"charges": "+1/0", "above_valence_band_eV": 0.26, "below_conduction_band_eV": 0.21, "doubt": "One of its states may have a widely spread carrier, so it is less sure"}]}}}, "formation_energy_from_the_elements_in_mid_gap": {"about": "The guest comes from its element at 0 K, and any atom that it replaces returns to its own, so no compound limits their chemical potentials. The Fermi level is in the middle of HSE06's gap, and each method has its own lowest charge there. The elements have r²SCAN's structures and magnetic orders in each method, but for weak moments and moves worth under 0.05 eV, and any change that r²SCAN found in a larger supercell is added in each. Unless it's noted otherwise, the r²SCAN and rev-vdW-DF2 values are VASP's, shifted by our DFT code's difference from it on single points in r²SCAN. The HSE06 value comes from the same code and supercells as its levels, with no dispersion forces. The rev-vdW-DF2 value comes from single points in VASP on r²SCAN's structures and spins, at each charge within 0.5 eV of the lowest in r²SCAN. HSE06's and rev-vdW-DF2's formation energies haven't been checked against measurements. The charge in mid-gap is +2 in r²SCAN, +1 in HSE06, +1 in rev-vdW-DF2.", "r²SCAN": {"program": "VASP, shifted towards our DFT code", "charge": 2, "energy_eV": 4.41}, "HSE06": {"program": "our DFT code", "charge": 1, "energy_eV": 4.88, "by_charge_with_fermi_level_at_valence_band_top_eV": {"+2": 4.15, "+1": 4.51, "0": 4.95}}, "rev-vdW-DF2": {"program": "VASP, shifted towards our DFT code", "charge": 1, "energy_eV": 4.6}, "agreement": {"on_the_sign": "they agree", "spread_eV": 0.47, "spread_as_percent_of_the_mean_size": 10}}, "explaining_quantities": {"about": "These are for the first supercell, and the charges that came out stable, except those whose energy is only an estimate. Each functional relaxes from the last one's structure, and stops once it's predicted to gain under 8 meV more (16 in r²SCAN, after its first step), so distances may be a few hundredths of an Å off its own minimum, or still the last one's. One k-point can split bonds that should be equal, by as much as 6% for a soft centre in a narrow gap, and so a splitting of that size doesn't show a real distortion. A guest's move off its site may be false too. Orbitals are Kohn–Sham ones at the supercell's one k-point, which misses the band edges, and count from that functional's own valence-band top with no correction for the cell's charge, so they aren't transition levels. The nearest atoms needn't all be bonded.", "host_band_edges_on_r²SCAN's_structure_with_the_mean_potentials_aligned": {"r²SCAN": {"valence_band_top_eV": 0.0, "conduction_band_bottom_eV": 0.29}, "HSE06": {"valence_band_top_eV": -0.31, "conduction_band_bottom_eV": 0.43}}, "host_static_permittivity_in_r²SCAN_principal_values": [49.6, 49.6, 49.6], "r²SCAN": {"moments_and_shares": "within VASP's atomic spheres", "by_charge": {"+2": {"nearest_atoms_Å": {"Si": [2.13, 2.13, 2.13], "Ru": [2.43, 2.48, 2.48, 2.48]}, "largest_move_of_a_host_atom_Å": 0.45, "the_cell's_moment_μB": 0, "highest_filled_orbital": {"eV": -0.11, "percent_on_the_guest": 0}, "lowest_empty_orbital": {"percent_on_the_guest": 0}}, "+1": {"no_atom_moved_in_this_functional": true, "nearest_atoms_Å": {"Si": [2.14, 2.14, 2.14], "Ru": [2.44, 2.48, 2.49, 2.49]}, "largest_move_of_a_host_atom_Å": 0.46, "the_cell's_moment_μB": 1, "moment_on_the_guest_μB": 0.0, "highest_filled_orbital": {"eV": 0.06, "percent_on_the_guest": 0}, "lowest_empty_orbital": {"eV": 0.21, "percent_on_the_guest": 0}}}}, "HSE06": {"moments_and_shares": "Hirshfeld's and Voronoi's, in our DFT code", "by_charge": {"+2": {"nearest_atoms_Å": {"Si": [2.14, 2.14, 2.14], "Ru": [2.42, 2.48, 2.48, 2.48]}, "largest_move_of_a_host_atom_Å": 0.45, "the_cell's_moment_μB": 0, "highest_filled_orbital": {"eV": -0.18, "percent_on_the_guest": 1}, "lowest_empty_orbital": {"eV": 0.63, "percent_on_the_guest": 0}}, "+1": {"nearest_atoms_Å": {"Si": [2.14, 2.14, 2.15], "Ru": [2.44, 2.48, 2.49, 2.49]}, "largest_move_of_a_host_atom_Å": 0.46, "the_cell's_moment_μB": 1, "moment_on_the_guest_μB": 0.0, "highest_filled_orbital": {"eV": 0.04, "percent_on_the_guest": 0}, "lowest_empty_orbital": {"eV": 0.67, "percent_on_the_guest": 0}}, "0": {"nearest_atoms_Å": {"Si": [2.14, 2.15, 2.15], "Ru": [2.46, 2.48, 2.49, 2.5]}, "largest_move_of_a_host_atom_Å": 0.47, "the_cell's_moment_μB": 0, "highest_filled_orbital": {"eV": 0.07, "percent_on_the_guest": 0}, "lowest_empty_orbital": {"eV": 0.72, "percent_on_the_guest": 0}}}}, "DD-RSH-CAM": {"moments_and_shares": "Hirshfeld's and Voronoi's, in our DFT code", "by_charge": {"+2": {"nearest_atoms_Å": {"Si": [2.15, 2.15, 2.15], "Ru": [2.43, 2.48, 2.48, 2.49]}, "largest_move_of_a_host_atom_Å": 0.47, "the_cell's_moment_μB": 0, "highest_filled_orbital": {"eV": -0.13, "percent_on_the_guest": 1}, "lowest_empty_orbital": {"eV": 0.34, "percent_on_the_guest": 0}}, "+1": {"nearest_atoms_Å": {"Si": [2.15, 2.15, 2.16], "Ru": [2.44, 2.49, 2.49, 2.49]}, "largest_move_of_a_host_atom_Å": 0.47, "the_cell's_moment_μB": 1, "moment_on_the_guest_μB": -0.01, "highest_filled_orbital": {"eV": 0.0, "percent_on_the_guest": 0}, "lowest_empty_orbital": {"eV": 0.4, "percent_on_the_guest": 0}}, "0": {"nearest_atoms_Å": {"Si": [2.16, 2.16, 2.16], "Ru": [2.46, 2.48, 2.49, 2.5, 2.69]}, "largest_move_of_a_host_atom_Å": 0.48, "the_cell's_moment_μB": 0, "highest_filled_orbital": {"eV": 0.04, "percent_on_the_guest": 0}, "lowest_empty_orbital": {"eV": 0.44, "percent_on_the_guest": 0}}}}}, "structure": {"host": {"relaxed_in": "r²SCAN", "relaxed_by": "our DFT code", "cell": {"a": 4.705}, "sites": [["Ru", "4a", 0.1206, 0.1206, 0.1206], ["Si", "4a", 0.4124, 0.4124, 0.4124]], "starting_structure": "a calculated one from the Materials Project"}, "defect_in_r²SCAN": {"supercell_vectors_Å": [[0.0, -4.705, -9.41], [-9.41, 0.0, 4.705], [-4.705, 9.41, 0.0]], "the_16_nearest_atoms_from_the_guest_by_charge_Å": {"+2": [["Si", -1.53, -0.35, -1.44], ["Si", 1.45, 1.53, -0.33], ["Si", 0.35, -1.44, 1.53], ["Ru", 1.4, -1.4, -1.4], ["Ru", -1.02, 2.25, -0.17], ["Ru", 0.19, 1.03, 2.25], ["Ru", -2.25, -0.19, 1.04], ["Ru", 0.22, 1.06, -2.49], ["Ru", -1.04, -2.5, -0.22], ["Ru", 2.5, -0.23, 1.06], ["Si", -2.03, 2.02, 2.03], ["Si", 0.35, -1.16, -3.52], ["Si", 3.53, -0.35, -1.15], ["Si", 1.17, -3.52, -0.35], ["Si", -3.56, 1.23, -0.31], ["Si", 0.32, 3.58, 1.23]], "+1": [["Si", 1.46, 1.53, -0.34], ["Si", -1.54, -0.36, -1.45], ["Si", 0.35, -1.45, 1.54], ["Ru", 1.42, -1.41, -1.4], ["Ru", -1.03, 2.25, -0.17], ["Ru", 0.2, 1.03, 2.25], ["Ru", -2.25, -0.21, 1.04], ["Ru", 0.24, 1.03, -2.48], ["Ru", -1.02, -2.5, -0.23], ["Ru", 2.5, -0.24, 1.06], ["Si", -2.02, 2.0, 2.03], ["Si", 0.36, -1.17, -3.52], ["Si", 3.53, -0.36, -1.15], ["Si", 1.18, -3.53, -0.35], ["Si", -3.56, 1.22, -0.31], ["Si", 0.33, 3.57, 1.23]]}}}, "notes": {"on all the methods": ["Charges from +2 to 0 were calculated, in a supercell of 72 atoms whose images lie 10.5 Å apart. There, at one mean-value k-point, away from Γ, VASP relaxed 47 defect structures with PBEsol, and then, with r²SCAN, the best at each charge that the defect held. A relaxation stops, often at its first step in the second functional, once it is predicted to gain under 4 meV more in the first or 8 meV in the second (16 after its first step), and that gain is counted. One that runs out of steps may have up to 50 meV left. The size correction (after Kumagai and Oba) uses a static permittivity of 50. Across a direct gap of only 0.43 eV that permittivity may be too large, and so the correction too small. Of the structures in PBEsol, 36 began from random places, at charges of +2, +1 and 0, and eight of these came to no usable end. Where PBEsol left other forms near the best there, the lowest few were relaxed in r²SCAN too. That stage found no clearly lower state that is counted.", "Only its likeliest places and some random ones were calculated, so a lower one may have been missed.", "A guest that takes a host atom's site, and leaves that atom between the others, can count as this defect too, but the search often misses such forms. The values aren't compared with those of the two as separate defects, which may cost less.", "Only the nearest neighbours are listed, so longer bonds may be left out.", "Every value leaves out spin–orbit coupling, which in r²SCAN narrows the host's gap by 0.07 eV (25%).", "The host was relaxed with its symmetry kept. On a coarser k-mesh that both codes took, VASP's gap with the supercell's PAW files differs from our DFT code's in HSE06 by −0.002 eV (−0.3%), and in DD-RSH-CAM by −0.002 eV (−0.4%).", "DD-RSH-CAM's share of exact exchange comes from the electronic permittivity in r²SCAN, and wasn't made self-consistent. Fitted to the screening in the random-phase approximation on r²SCAN's bands, its inverse range is 1.54 Å⁻¹.", "The search can still miss a lower structure. In 91 settled defects of a random sample, twelve further random starting structures at each charge that they held lowered the least energy at some Fermi level by over 0.1 eV in 11, in r²SCAN's first supercell. The median of those falls was 0.4 eV (17% of the gap), and the largest 1.9 eV. Counting unstable charges too, 27 of 424 states fell by over 0.1 eV. This record's values include no such further random structures.", "To scale any error here, 0.1 eV is 13% of this crystal's gap in HSE06. The tests and other runs of ours that the methods' notes cite mostly used earlier builds of the programs."], "on r²SCAN": ["Aligned by the mean electrostatic potential, HSE06's valence-band top lies 0.31 eV below r²SCAN's, and its conduction-band bottom 0.14 eV above r²SCAN's, whose gap is 0.29 eV with the supercell's settings. Unless it is said below, a deep level stays put while those edges move, so its depth changes by that edge's shift.", "With r²SCAN, VASP also relaxed the states that are stable or nearly so in a larger supercell, of 160 atoms whose images lie 14.1 Å apart, and corrected them likewise. That changed their energies by −0.05 eV at +2, +0.02 eV at +1 and +0.07 eV at 0. In that cell they and the perfect crystal were last relaxed with four k-points in place of one, which by itself changed their energies by up to 0.02 eV, except that a state with a trapped or a widely spread carrier kept one, and takes that change from a state without it. The results include those changes, while the structures and the relaxation that follows a capture are the first cell's. Any other charge takes the change of the nearest one that was repeated. Counting from the valence-band top, the first cell alone gave (+2/+1) at 0.35 eV; (+1/0) at 0.73 eV.", "The level (+1/0) isn't given: a further electron may well be held like the one before it, but this method can't show how deeply. It isn't known whether the defect can turn negative.", "At a charge of +2, it has 3 Si at 2.13 Å and 4 Ru at 2.43 to 2.48 Å. At a charge of +1, with one unpaired electron and 60% of the atoms' spin on seven Ru, it has 3 Si at 2.14 Å and 4 Ru at 2.44 to 2.49 Å.", "From its element at 0 K, whatever else that would form, it costs 0.05 eV less.", "At a charge of +1 the defect can capture a hole from the valence-band top, which frees 0.42 eV. The atoms then move, by 0.7 amu^½ Å in mass-weighted distance. Any error in HSE06's gap passes into these energies. With the atoms held, the captured hole's level lies near its band as the supercell's own run has that, which needn't be at the edge from which these energies count. So it may be mixed with that band's states, which would weaken the forces, and the relaxation energy, the phonons' energy, the Huang–Rhys factor, the barrier and any emission aren't settled. In our tests of an earlier version of this method in GaN, emission peaks were 0.15 to 0.9 eV too low, or 4 to 26% of its gap.", "These further numbers aren't settled. By r²SCAN's own states, at +2, +1 and 0, (+1/0) lies 0.04 eV inside the conduction band. A carrier in a wide orbital is counted from its band edge there, and moves with it from r²SCAN to HSE06. The energy of so spread an electron depends on the cell. At its one k-point, the perfect crystal's lowest empty level lies 0.01 eV above the conduction-band bottom.", "These numbers aren't settled, and are only for information. With the Fermi level at the valence-band top, the formation energy came out at 4.86 eV or less at a charge of 0. A bound isn't a run's energy, but that of the next charge with a weakly bound carrier added.", "The chemical potentials rest on energies at 0 K in r²SCAN, by our DFT code, of the elements, the host and any competing phases, each relaxed within its symmetry and searched for lower magnetic states in small cells. Those phases were picked from lists of known and predicted crystals by earlier calculations and learned potentials' estimates, so one may have been missed. Unmeasured cells that seem to be only the host with a little of the guest weren't counted.", "The potentials depend on a compound of which our lists have no measured structure. If it isn't really so stable, the defect would usually cost less."], "on HSE06": ["Our DFT code then relaxed the perfect cell and three of the defect's structures in HSE06, on the same lattice. The perfect cell's atoms moved by up to 0.02 Å, which gained 0.09 eV, and the defect's structures were given the same moves beforehand. The valence-band top and the gap of 0.74 eV are HSE06's by our DFT code for the crystal's own cell, whose atoms were relaxed likewise, but on a k-mesh and with its symmetry kept. That hardly changed the gap.", "A carrier that is widely spread in r²SCAN isn't shown to be localised in the hybrid. Such an electron's level is less sure.", "At each structure's end our DFT code searched for a lower electronic state, with the net spin free. The atoms were held in that search, so it can miss a state that is lower only once they have moved. At a charge of 0 the state that counts is that search's, with opposed moments and no net spin, and lies 0.07 eV below the state with no net spin from which the search began, which is part of its gain on relaxing.", "With r²SCAN, VASP also relaxed the states that are stable or nearly so in a larger supercell, of 160 atoms whose images lie 14.1 Å apart, and corrected them likewise. That changed their energies by −0.05 eV at +2, +0.02 eV at +1 and +0.07 eV at 0. In that cell they and the perfect crystal were last relaxed with four k-points in place of one, which by itself changed their energies by up to 0.02 eV, except that a state with a trapped or a widely spread carrier kept one, and takes that change from a state without it. HSE06 wasn't run in that cell, and its energies at those charges are given the same changes. Any other charge takes the change of the nearest one that was repeated.", "As the Fermi level rises through the gap, the defect's charge goes from +2 to +1, then 0. (+2/+1) lies 0.37 eV above the valence-band top and 0.37 eV below the conduction-band bottom. (+1/0) lies 0.44 eV above the valence-band top and 0.30 eV below the conduction-band bottom. No negative state was found to be stable in the gap.", "Counting from the valence-band top, the study from r²SCAN's energies, in the same gap, has (+2/+1) at 0.42 eV; (+1/0) not settled.", "At a charge of +2, it has 3 Si at 2.14 Å and 4 Ru at 2.42 to 2.48 Å. At a charge of +1, with one unpaired electron and 55% of the atoms' spin on three Ru, it has 3 Si at 2.14 Å and 4 Ru at 2.44 to 2.49 Å. At a charge of 0, it has 3 Si at 2.15 Å and 4 Ru at 2.46 to 2.50 Å.", "The defect's own relaxation in HSE06 gained 0.03 eV at +2, 0.06 eV at +1 and 0.12 eV at 0.", "At a charge of +2 the defect can capture an electron from the conduction-band bottom, which frees 0.37 eV. The atoms then move, by 1.0 amu^½ Å in mass-weighted distance, and give 0.08 eV to phonons, so the emission peaks at 0.29 eV. By the forces that set off that motion, the phonons' mean energy is 33 meV, and so the Huang–Rhys factor is 2.6. That makes the band 0.12 eV wide at half its height in the cold, and 0.16 eV at 300 K. The two states' parabolas cross 0.25 eV up, which is the classical barrier to capture without light. Any error in HSE06's gap passes into these energies. Stiff modes rule the phonons' mean energy, so the Huang–Rhys factor is a lower bound. This hybrid's light, as it's calculated here, wasn't checked against measurement.", "No run was made at a negative charge, since the search stops where PBEsol shows no level of the defect's own for more electrons, so such a state isn't ruled out.", "The charge +1 is stable by only 0.04 eV, which is within this method's error, so it may not be stable at all."], "on DD-RSH-CAM": ["Our DFT code then relaxed the perfect cell and three of the defect's structures in DD-RSH-CAM, on the same lattice. The perfect cell's atoms moved by up to 0.01 Å, which gained 0.03 eV, and the defect's structures were given the same moves beforehand. The valence-band top and the gap of 0.47 eV are DD-RSH-CAM's by our DFT code for the crystal's own cell, whose atoms were relaxed likewise, but on a k-mesh and with its symmetry kept. That hardly changed the gap. DD-RSH-CAM's share of exact exchange falls from 100% at short range to 3% at long range, which is the inverse of the crystal's electronic permittivity, and is half way between at 0.3 Å. Where a band edge is made of d levels whose shell isn't full, DD-RSH-CAM's gap can be far too wide: by 1 to 3 eV in the monoxides from MnO to NiO (Liu et al., 2020, J. Phys.: Condens. Matter 32, 015502). In our tests it is 0.7 eV too wide in TiO₂, whose shell is empty, and in LiCoO₂, whose cobalt has no moment, it is 6.5 eV where HSE06 gives 4.2.", "A carrier that is widely spread in r²SCAN isn't shown to be localised in the hybrid. Such an electron's level is less sure.", "At each structure's end our DFT code searched for a lower electronic state, with the net spin free. The atoms were held in that search, so it can miss a state that is lower only once they have moved. At a charge of 0 the state that counts is that search's, with opposed moments and no net spin, and lies 0.03 eV below the state with no net spin from which the search began, which is part of its gain on relaxing.", "With r²SCAN, VASP also relaxed the states that are stable or nearly so in a larger supercell, of 160 atoms whose images lie 14.1 Å apart, and corrected them likewise. That changed their energies by −0.05 eV at +2, +0.02 eV at +1 and +0.07 eV at 0. In that cell they and the perfect crystal were last relaxed with four k-points in place of one, which by itself changed their energies by up to 0.02 eV, except that a state with a trapped or a widely spread carrier kept one, and takes that change from a state without it. DD-RSH-CAM wasn't run in that cell, and its energies at those charges are given the same changes. Any other charge takes the change of the nearest one that was repeated.", "As the Fermi level rises through the gap, the defect's charge goes from +2 to +1, then 0. (+2/+1) lies 0.18 eV above the valence-band top and 0.29 eV below the conduction-band bottom. (+1/0) lies 0.26 eV above the valence-band top and 0.21 eV below the conduction-band bottom. No negative state was found to be stable in the gap.", "Counting from the valence-band top, the study from r²SCAN's energies, in HSE06's gap of 0.7 eV, has (+2/+1) at 0.42 eV; (+1/0) not settled. That puts (+2/+1) 0.32 eV below HSE06's conduction-band bottom.", "At a charge of +2, it has 3 Si at 2.15 Å and 4 Ru at 2.43 to 2.49 Å. At a charge of +1, with one unpaired electron and 58% of the atoms' spin on five Ru, it has 3 Si at 2.15 Å and 4 Ru at 2.44 to 2.49 Å. At a charge of 0, it has 3 Si at 2.16 Å and 4 Ru at 2.46 to 2.50 Å.", "The defect's own relaxation in DD-RSH-CAM gained 0.02 eV at +2, 0.03 eV at +1 and 0.06 eV at 0.", "The following capture's numbers are only for information, and aren't settled, since a carrier has a wide orbital, which so small a cell confines. At a charge of 0 the defect can capture a hole from the valence-band top, which frees 0.26 eV. The atoms then move, by 0.9 amu^½ Å in mass-weighted distance, and give 0.06 eV to phonons, so the emission peaks at 0.20 eV. Of that relaxation, 0.02 eV is the correction for the cell's size, mostly for the ions' polarisation beyond it. The motion and its forces are only those within the cell. They relax too little within the cell for the phonons' energy to be told from noise, but by a classical estimate the band is 0.13 eV wide at half its height at 300 K. As it came, that energy is 33 meV, for a Huang–Rhys factor of 1.8, which is only for information. The two states' parabolas cross 0.16 eV up, which is the classical barrier to capture without light. Any error in DD-RSH-CAM's gap passes into these energies.", "No run was made at a negative charge, since the search stops where PBEsol shows no level of the defect's own for more electrons, so such a state isn't ruled out. That near the valence-band top, and at so high a charge, (+2/+1) may not lie in the gap at all, given the error of the correction for the cell's size.", "The charge +1 is stable by only 0.04 eV, which is within this method's error, so it may not be stable at all."]}, "run_times": ["HSE06 single point, with a search for lower states, in our DFT code, 2 runs (72 to 73 atoms): 424 to 799 s each on 8 vCPUs (AMD EPYC, Intel Xeon).", "HSE06 relaxation, with a search for lower states, in our DFT code, 4 runs (72 to 73 atoms): 212 to 2,334 s each on 8 vCPUs (AMD EPYC, Intel Xeon).", "HSE06 band edges of the host in our DFT code (8 atoms): 9 s on 16 vCPUs (AMD EPYC).", "HSE06 relaxation of the host's own cell in our DFT code (8 atoms): 15 s on 8 vCPUs (AMD EPYC).", "HSE06 band edges of the host in our DFT code (8 atoms): 16 s on 8 vCPUs (Intel Xeon).", "DD-RSH-CAM single point, with a search for lower states, in our DFT code, 2 runs (72 to 73 atoms): 569 to 883 s each on 8 vCPUs (AMD EPYC, Intel Xeon).", "DD-RSH-CAM relaxation, with a search for lower states, in our DFT code, 4 runs (72 to 73 atoms): 203 to 5,309 s each on 8 vCPUs (AMD EPYC, Intel Xeon).", "DD-RSH-CAM band edges of the host in our DFT code (8 atoms): 11 s on 16 vCPUs (AMD EPYC).", "DD-RSH-CAM relaxation of the host's own cell in our DFT code (8 atoms): 20 s on 8 vCPUs (AMD EPYC).", "DD-RSH-CAM band edges of the host in our DFT code (8 atoms): 23 s on 8 vCPUs (AMD EPYC).", "HSE06 single point of a reference in our DFT code (2 atoms): 20 s on 8 vCPUs (AMD EPYC).", "r²SCAN single point, with a search for lower states, in our DFT code, 3 runs (72 to 73 atoms): 96 to 278 s each on 8 vCPUs (AMD EPYC).", "r²SCAN single point of a reference in our DFT code (2 atoms): 4 s on 8 vCPUs (AMD EPYC)."]}